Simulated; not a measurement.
{"formula": "Ba10MnRu4O20", "space_group": "I4/mmm", "property": "relaxed structure and formation energy", "method": {"name": "r²SCAN+U (U = 1.7 eV on Mn)", "program": "dft", "known_error": "On oxides and halides with a U in our tests, it missed measured formation enthalpies by 0.03 eV per atom and volumes by 1% on average. Its competing phases and elements may have used any of our builds. Put on one zero, their energies agreed within 0.13 meV per atom in nine of ten, but about one magnetic run in fifty ended in another state."}, "notes": ["A learned potential took the relaxation's first steps, and DFT finished it. No distortion of lower symmetry was looked for, except any that an order of spins or orbitals brings, so the crystal may be unstable against one.", "The hull is built from a list of measured and predicted phases of these elements, in the same method. Most of those were relaxed by a learned potential and then loosely by DFT, which in a few left the potential's cell as it was.", "The energies of the metals with a U, and of O₂, F₂ and Cl₂, each have a shift that is fitted to measured formation enthalpies.", "The states at the Fermi level are averaged over about 0.1 eV.", "A label such as Ba1 counts that element's sites, in the structure's order.", "The formation energy is relative to bcc Ba, Mn's fitted energy, hcp Ru and O₂'s fitted energy.", "Our list of phases has no other structure of this formula, so none was compared.", "The calculation leaves out spin–orbit coupling, which is strong on Ru, and can change or remove the moments, and with them the order and any gap.", "r²SCAN+U can choose the wrong magnetic order, or give one to a crystal that really has none."], "caution": "Some of these results are doubtful; see the notes after them.", "structure": {"cell": {"a": 4.009, "c": 66.518}, "sites": [["Ba", "4e", 0, 0, 0.0692], ["Ba", "4e", 0, 0, 0.1283], ["Ba", "4e", 0, 0, 0.2711], ["Ba", "4e", 0, 0, 0.3293], ["Ba", "4e", 0, 0, 0.4727], ["Mn", "2a", 0, 0, 0], ["Ru", "4e", 0, 0, 0.1998], ["Ru", "4e", 0, 0, 0.4006], ["O", "4c", 0, 0.5, 0], ["O", "4e", 0, 0, 0.0298], ["O", "4e", 0, 0, 0.169], ["O", "4e", 0, 0, 0.2305], ["O", "4e", 0, 0, 0.3701], ["O", "4e", 0, 0, 0.4304], ["O", "8g", 0, 0.5, 0.0995], ["O", "8g", 0, 0.5, 0.1998]], "relaxed_in": "r²SCAN+U (U = 1.7 eV on Mn)", "before_relaxation": {"source": "a guess, made by putting other elements into another crystal's structure, and relaxing or resizing it with learned potentials", "space_group": "I4/mmm", "cell": {"a": 3.996, "c": 66.546}, "sites": [["Ba", "4e", 0, 0, 0.0693], ["Ba", "4e", 0, 0, 0.1285], ["Ba", "4e", 0, 0, 0.2709], ["Ba", "4e", 0, 0, 0.3293], ["Ba", "4e", 0, 0, 0.4725], ["Mn", "2a", 0, 0, 0], ["Ru", "4e", 0, 0, 0.1999], ["Ru", "4e", 0, 0, 0.4007], ["O", "4c", 0, 0.5, 0], ["O", "4e", 0, 0, 0.0294], ["O", "4e", 0, 0, 0.169], ["O", "4e", 0, 0, 0.2307], ["O", "4e", 0, 0, 0.3699], ["O", "4e", 0, 0, 0.4307], ["O", "8g", 0, 0.5, 0.0994], ["O", "8g", 0, 0.5, 0.1999]]}}, "values": {"formation_energy_eV_per_atom": -2.436, "energy_above_hull_meV_per_atom": 14, "band_gap_eV": 0.0, "states_at_fermi_level_per_eV_per_atom": 0.32, "unenhanced_sommerfeld_coefficient_mJ_per_K2_per_mol_of_atoms": 0.74, "density_g_per_cm3": 6.69, "volume_Å3_per_atom": 15.27, "magnetic_order": "ferromagnetic", "kind_of_order_is_decided_in_this_method": false, "net_moment_μB_per_formula_unit": 12.05, "dimensions_of_bonding": 3, "is_polar": false, "nearest_neighbours_Å": {"Mn–O": 1.98, "Ru–O": 1.98, "Ba–O": 2.62}, "neighbours": {"Ba1, Ba2, Ba3 and Ba4": "9 O at 2.62 to 2.84 Å", "Ba5": "9 O (4 at 2.71, 1 at 2.81 and 4 at 2.84 Å)", "Mn": "6 O (2 at 1.98 and 4 at 2.00 Å) [MnO₆ octahedron]", "Ru1 and Ru2": "6 O at 1.98 to 2.05 Å [RuO₆ octahedron]", "O1": "2 Mn at 2.00 Å (180° apart) and 4 Ba at 2.71 Å", "O2": "1 Mn at 1.98 Å and 5 Ba (1 at 2.62 and 4 at 2.84 Å)", "O3, O4, O5 and O6": "1 Ru at 1.98 to 2.05 Å and 5 Ba at 2.70 to 2.84 Å", "O7 and O8": "2 Ru at 2.00 Å (180° apart) and 4 Ba at 2.78 to 2.84 Å"}, "shortest_distances_of_other_pairs_Å": {"Ba–Mn": 3.37, "Ba–Ru": 3.43, "Ba–Ba": 3.64}, "lowest_mixture_of_other_formulas": [{"formula": "Ba2RuO4", "space_group": "I4/mmm", "share_of_atoms": 0.6, "formation_energy_eV_per_atom": -2.383, "structure_is_from": "the Materials Project"}, {"formula": "Ba4MnRuO8", "space_group": "Cmmm", "share_of_atoms": 0.4, "formation_energy_eV_per_atom": -2.552, "structure_is_by_analogy": true}], "energy_above_that_mixture_meV_per_atom": 14}, "notes_on_the_results": {"notes": ["Through its 9 O, Ba1 shares faces with 5 Ba and 4 Ru, edges with 4 Ba, and corners with 8 Ba and 1 Mn. Through their 9 O, Ba2 to Ba4 each share faces with 5 Ba and 4 Ru, edges with 4 Ba, and corners with 8 Ba and 1 Ru. Through its 9 O, Ba5 shares faces with 5 Ba and 4 Mn, edges with 4 Ba, and corners with 8 Ba and 1 Ru. Through its 6 O, Mn shares faces with 8 Ba, and corners with 2 Ba and 4 Mn (Mn–O–Mn 180°). Through its 6 O, each Ru shares faces with 8 Ba, and corners with 2 Ba and 4 Ru (Ru–O–Ru 180°).", "The relaxed crystal is itself among the listed phases, one built by analogy with a form of Sr₁₀MnRu₄O₂₀.", "The magnetic order is undecided, since the lowest states are too close to rank with confidence.", "Occupations of the d shells' natural orbitals, out of 1 for each spin, with U = 1.7 eV on Mn: Mn, majority 1.00 × 3, 0.70, 0.56 and minority 0.26, 0.21, 0.11 × 2, 0.10.", "The electrons with a U may settle in several states, and this is the lowest that a search found in this cell.", "The crystal comes out as a metal with its U, which suits insulators: a U favours moments, and an order of charges or orbitals that would open a gap can be missed."]}, "run_times": {"relaxation_and_ground_state": ["The learned potential PET-OMat, first guess at the structure, which DFT may not use (35 atoms): 12 s on 4 vCPUs (AMD EPYC).", "r²SCAN+U single point, 31 runs (spin-polarised): from 16 s (35 atoms, 49 k-points, light settings) to 8.8 min (70 atoms, 196 k-points) on 16 vCPUs, summing to 35 min.", "r²SCAN+U single point, 2 runs (35 atoms, 25 k-points, spin-polarised, light settings): 25 to 27 s each on 4 vCPUs (AMD EPYC).", "r²SCAN+U search for the lowest filling of the orbitals, 2 runs (35 atoms, 25 k-points, spin-polarised, light settings): 2.1 to 5.3 min each on 4 vCPUs (AMD EPYC).", "r²SCAN+U relaxation, 6 runs (spin-polarised): from 49 s (35 atoms, 81 k-points, 6 steps) to 42 min (140 atoms, 40 k-points, 23 steps) on 16 vCPUs (AMD EPYC), summing to 55 min.", "r²SCAN+U single point with band energies (35 atoms, 392 k-points, bands at 85 k-points, spin-polarised): 1.8 min on 16 vCPUs (AMD EPYC).", "Together these used 25 vCPU-hours."]}}